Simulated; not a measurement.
{"subject": "Segregation of Hf to the coincidence interface of Cu(111) with Ta-terminated WC-type TaN(0001)", "series": ["Guests at the coincidence interface of Cu(111) with Ta-terminated WC-type TaN(0001), in which the guest changes", "Hf at the interfaces of Cu (fcc), in which the other material or the faces that meet changes"], "method": "Plane-wave PAW r²SCAN, at a cutoff of 510 eV, with no spin–orbit coupling, zero-point energy or entropy. The periodic cell has 147 sites and one guest for every 0.66 nm² of the interface, 8.8 Å from its images. Its size is fixed, and its second interface, whose atoms are held, is 14.7 Å away across the Cu. The learned potential PET-MAD proposed forms at the interface from 19 starts. r²SCAN relaxed 6 of those forms, mostly the likeliest to be lowest. The perfect crystal, in a cell of 108 sites, was searched likewise. The starts had the guest both on sites and in holes, and an atom that it replaces goes to the perfect crystal. A guest beside a vacancy wasn't tried, and a large one may lie lower there. Nor was it tried on the sites of the TaN or inside that, where it may lie lower. Relaxations ran to 0.015 eV/Å, looser than the program's default, on 6 k-points with a Gaussian smearing of 0.25 eV. Each energy is a single point on 33 k-points, at a smearing of 0.15 eV, with a search for lower electronic states, extrapolated to no smearing. In those the program solves a few k-points and interpolates to the rest, which isn't its default, and the search's trials take a coarser mesh. The other cells' meshes are about as dense. The other methods are such single points on r²SCAN's lowest structures, scaled to their own volume of Cu: PBEsol (480 eV, lengths × 0.9964) and RPBE (480 eV, lengths × 1.0269). Neighbours are an element's atoms up to 1.25 times as far as its nearest. A segregation energy is a form's energy less that of the guest's lowest form in the perfect crystal, so a negative one means that the interface binds it. Whether the guest would dissolve or precipitate isn't tested.", "known_errors": "In our tests on 6 cases at interfaces, twice the area moved the lowest segregation energy by 0.04 eV on average (8% of the mean size, and at most 0.11 eV), and the change in the work of separation by 0.07 eV on average (8% of the mean size, and at most 0.18 eV). Harder searches on other potentials found a form over 0.05 eV lower, in the bulk or at the interface, in none of 20 random cases, and on the faces in 4 of 20. None of those tests had a compound wire or SiO2. ", "lab_check": "Too few measurements could be compared to pass or fail our segregation energies at interfaces. Against the only one, a loosely measured enthalpy at Al's interface with Al₂O₃, r²SCAN bound the guest too weakly, by 57% of the measured size.", "clean_interface": {"method": "r²SCAN", "surface_cells_of_wire_and_partner": [4, 3], "angle_between_their_shortest_lattice_vectors_deg": 30.0, "wire_strain_percent": 0, "partner_principal_strains_percent": [-0.6, -0.6], "wire_thickness_A": 14.7, "partner_thickness_A": 11.0, "wire_atoms_in_a_full_layer": 12, "wire_atoms_added_at_the_interface": 0, "wires_outer_layers": [{"atoms": 12, "spacing_from_the_partners_first_layer_A": 2.31}], "pairs_across_the_interface": {"Cu-N": {"shortest_A": 3.84}, "Cu-Ta": {"shortest_A": 2.54, "within_3.62_A": {"pairs_per_nm2": 54.2, "mean_A": 2.9}}}, "work_of_separation_J_m2": 3.86, "work_of_parting_one_layer_within_the_wire_J_m2": 3.1, "found_by": "learned potentials' searches over translations and the number of the wire's atoms, with the lowest forms relaxed in r²SCAN. The orientation and termination were chosen, and the interface was kept sharp."}, "in_the_perfect_crystal": [{"form": "in place of Cu", "r²SCAN": {"site_without_the_guest": {"neighbours": "12 Cu at a mean 2.53 Å", "Voronoi_volume_A3": 11.4}, "guest_to_neighbours_A": {"Cu": [2.62, 2.62, 2.62, 2.62, 2.62, 2.62, 2.62, 2.62, 2.62, 2.62, 2.62, 2.62]}, "guest_Voronoi_volume_A3": 12.7, "largest_move_of_the_host_A": 0.09, "guest_Bader_charge_e": 1.55, "guest_Hirshfeld_moment_muB": 0.0}, "PBEsol": {"guest_Hirshfeld_moment_muB": 0.0}, "RPBE": {"guest_Hirshfeld_moment_muB": 0.0}}], "at_the_interface": [{"form": "in place of Cu, 1.2 Å from the plane (the roomiest site)", "such_places_per_nm2": 13.55, "r²SCAN": {"site_without_the_guest": {"neighbours": "9 Cu at a mean 2.54 Å and 3 Ta at a mean 2.93 Å", "Voronoi_volume_A3": 12.6}, "guest_to_neighbours_A": {"Cu": [2.51, 2.55, 2.64, 2.64, 2.65, 2.66, 2.66, 2.67, 2.68], "Ta": [2.69, 3.21, 3.3]}, "guest_Voronoi_volume_A3": 14.1, "largest_move_of_the_host_A": 0.29, "guest_Bader_charge_e": 1.37, "guest_Hirshfeld_moment_muB": 0.0, "segregation_energy_eV": -0.16}, "PBEsol": {"guest_Hirshfeld_moment_muB": 0.0}, "RPBE": {"guest_Hirshfeld_moment_muB": 0.0}}, {"form": "in place of Cu, 3.2 Å from the plane (the tightest site)", "such_places_per_nm2": 4.52, "r²SCAN": {"site_without_the_guest": {"neighbours": "12 Cu at a mean 2.53 Å", "Voronoi_volume_A3": 11.5}, "guest_to_neighbours_A": {"Cu": [2.58, 2.58, 2.58, 2.64, 2.64, 2.64, 2.64, 2.64, 2.64, 2.64, 2.64, 2.64]}, "guest_Voronoi_volume_A3": 12.8, "largest_move_of_the_host_A": 0.13, "guest_Bader_charge_e": 1.54, "guest_Hirshfeld_moment_muB": 0.0, "segregation_energy_eV": -0.12}}, {"form": "in place of Cu, 3.2 Å from the plane", "such_places_per_nm2": 13.55, "r²SCAN": {"site_without_the_guest": {"neighbours": "12 Cu at a mean 2.53 Å", "Voronoi_volume_A3": 11.5}, "guest_to_neighbours_A": {"Cu": [2.58, 2.6, 2.6, 2.61, 2.62, 2.63, 2.65, 2.65, 2.67, 2.67, 2.68, 2.69]}, "guest_Voronoi_volume_A3": 12.9, "largest_move_of_the_host_A": 0.36, "guest_Bader_charge_e": 1.56, "guest_Hirshfeld_moment_muB": 0.0, "segregation_energy_eV": -0.01}}, {"form": "in place of Cu, 1.1 Å from the plane", "such_places_per_nm2": 4.52, "r²SCAN": {"site_without_the_guest": {"neighbours": "9 Cu at a mean 2.54 Å and 3 Ta at a mean 2.82 Å", "Voronoi_volume_A3": 12.3}, "guest_off_that_site_A": 0.34, "guest_to_neighbours_A": {"Cu": [2.49, 2.55, 2.56, 2.61, 2.62, 2.66, 2.7, 2.71, 2.72], "Ta": [2.84, 3.0, 3.1]}, "guest_Voronoi_volume_A3": 14.0, "largest_move_of_the_host_A": 0.65, "guest_Bader_charge_e": 1.37, "guest_Hirshfeld_moment_muB": 0.0, "segregation_energy_eV": 0.26}}, {"form": "near a site of Cu, whose atom it has pushed into a hole, 1.4 Å from the plane", "such_places_per_nm2": 13.55, "r²SCAN": {"site_without_the_guest": {"neighbours": "9 Cu at a mean 2.54 Å and 3 Ta at a mean 2.93 Å", "Voronoi_volume_A3": 12.6}, "guest_off_that_site_A": 0.83, "guest_to_neighbours_A": {"Cu": [2.42, 2.48, 2.5, 2.54, 2.57, 2.64, 2.67, 2.88, 2.94], "Ta": [2.99, 3.16, 3.2]}, "guest_Voronoi_volume_A3": 13.9, "largest_move_of_the_host_but_for_the_pushed_atom_A": 0.96, "guest_Bader_charge_e": 1.51, "guest_Hirshfeld_moment_muB": 0.0, "segregation_energy_eV": 1.12}}, {"form": "interstitial, 1.4 Å from the plane", "such_places_per_nm2": 4.52, "r²SCAN": {"nearest_site_of_the_clean_cell_A": 1.47, "guest_to_neighbours_A": {"Cu": [2.42, 2.47, 2.47, 2.47, 2.63, 2.63, 2.64], "Ta": [3.09, 3.09, 3.1]}, "guest_Voronoi_volume_A3": 14.0, "largest_move_of_the_host_A": 1.01, "guest_Bader_charge_e": 1.51, "guest_Hirshfeld_moment_muB": 0.0, "segregation_energy_eV": 1.22}}], "lowest_form": {"segregation_energy_eV": {"r²SCAN": -0.16, "PBEsol": -0.09, "RPBE": -0.27}, "agreement": "The methods agree on the sign. In r²SCAN, PBEsol and RPBE the interface binds the guest. They span 0.18 eV, or 67% of the largest."}, "cohesion": {"method": "The cell is parted between its two materials by 13 Å of vacuum, with a dipole correction, and relaxed. The change in the work of separation is the guest's energy on the faces less that in its lowest form at the interface (Rice and Wang's measure), so a positive one strengthens it and a negative one embrittles it. This is ideal brittle parting, with no plasticity, and it matters only as far as the guest gathers there. r²SCAN relaxed 4 of the potential's forms on the faces. The two materials stay joined at the cell's second interface.", "lab_check": "This sort missed its lab check, of the sign of a guest's effect on adhesion. With the guest in the lowest form that counted on either face, r²SCAN (in some cases r²SCAN+rVV10) had the right sign in 12 of 13 cases where it lowers a measured adhesion, and in 6 of 11 where it raises one (3 of 11 before we found values on oxides' faces unsound, and stopped counting them). With the guest kept on the wire's face those were 9 of 13 and 9 of 11. Most of the measurements are loose, and a bare face can be far more reactive than a real one.", "doubts": ["Some of these results are doubtful; see the notes after them."], "with_the_guest_on_the_face_of_the_wire": {"form": "in place of Cu, 1.8 Å beneath the outermost plane of the face of Cu", "r²SCAN": {"site_without_the_guest": {"neighbours": "12 Cu at a mean 2.52 Å", "Voronoi_volume_A3": 11.3}, "guest_to_neighbours_A": {"Cu": [2.59, 2.59, 2.59, 2.61, 2.61, 2.61, 2.61, 2.61, 2.61, 2.73, 2.73, 2.73]}, "guest_Voronoi_volume_A3": 12.9, "largest_move_of_the_host_A": 0.32, "guest_Bader_charge_e": 1.58, "guest_Hirshfeld_moment_muB": 0.0, "change_in_work_function_eV": -0.04, "segregation_energy_eV": -0.12}, "PBEsol": {"guest_Hirshfeld_moment_muB": 0.0}, "RPBE": {"guest_Hirshfeld_moment_muB": 0.0}, "change_in_work_of_separation_eV_per_guest": {"r²SCAN": 0.04, "PBEsol": -0.04, "RPBE": 0.15}, "at_this_coverage": {"r²SCAN": {"J_m2": 0.01, "percent_of_the_clean_work": 0.2}}, "agreement": "In RPBE it raises the work of separation of the interface. In r²SCAN and PBEsol the value is within 0.05 eV of zero. They span 0.19 eV, or 127% of the largest."}, "with_the_guest_on_the_face_of_the_other_material": {"form": "added, 2.1 Å beyond the outermost plane of the face of TaN", "r²SCAN": {"guest_to_neighbours_A": {"Ta": [2.77, 2.77, 2.77]}, "largest_move_of_the_host_A": 0.04, "guest_Bader_charge_e": 0.26, "guest_Hirshfeld_moment_muB": 1.09, "change_in_work_function_eV": -1.56, "segregation_energy_eV": 0.07}, "PBEsol": {"guest_Hirshfeld_moment_muB": 0.86}, "RPBE": {"guest_Hirshfeld_moment_muB": 0.98}, "change_in_work_of_separation_eV_per_guest": {"r²SCAN": 0.23, "PBEsol": 0.67}, "at_this_coverage": {"r²SCAN": {"J_m2": 0.06, "percent_of_the_clean_work": 1.4}}}, "notes_on_the_results": {"doubts": ["In r²SCAN, on the faces, the cell without the guest is magnetic, which may be an artefact.", "The clean Cu parts more easily within itself, so this isn't where the joint would break, and its own atoms may also gain by staying on the other face."]}}, "structure": {"about": "The lowest form at the interface, relaxed in r²SCAN, in Å, from the guest outwards. The interface is normal to z.", "cell": [[7.585, 4.379, 0.0], [-7.585, 4.379, 0.0], [0.0, 0.0, 25.724]], "atoms": "Hf 0.00 0.00 0.00; Cu 1.26 2.17 0.11; Cu 1.23 0.68 -2.13; Cu -1.45 0.66 -2.10; Cu 2.63 -0.21 0.13; Cu -0.14 -1.59 -2.11; Cu 0.99 -2.46 0.06; Cu -2.65 -0.23 0.09; Cu -1.63 2.11 0.09; Cu -1.39 -2.29 0.14; Ta -0.59 -0.73 2.52; Ta 1.95 0.77 2.42; Ta -0.52 2.20 2.40; Cu -0.14 2.76 -1.97; Cu 2.35 -1.56 -1.97; Cu -2.63 -1.57 -2.01; Ta 2.00 -2.13 2.40; N 0.29 0.76 3.90; Ta -3.08 0.78 2.41; Cu -0.07 4.08 0.14; Cu 3.58 2.06 0.04; Cu 3.69 0.65 -2.03; Cu 2.42 2.86 -2.04; Cu -0.12 1.39 -4.11; Cu 1.14 -0.80 -4.11; Ta -0.56 -3.61 2.41; Cu -1.39 -0.80 -4.12; Cu -3.90 0.67 -2.03; Ta -3.06 -2.16 2.40; N 0.31 -2.18 3.90; Cu -3.97 2.07 0.12; N -2.27 -0.70 3.91; N 2.81 -0.70 3.88; N -2.23 2.22 3.87; Cu 2.44 1.41 -4.13; Cu 5.06 0.03 0.05; Cu -5.08 -0.01 0.03; Cu -0.12 -3.02 -4.12; Cu -2.67 1.42 -4.12; Ta 4.50 -0.72 2.40; N 2.82 2.22 3.88; N 0.29 3.68 3.87; Ta -0.55 -0.71 5.33; Cu 4.88 -1.51 -2.01; Cu 3.65 -0.80 -4.07; Cu 1.13 3.56 -4.08; Cu -1.39 3.57 -4.05; Cu 2.39 -2.99 -4.07; Cu -3.90 -0.79 -4.08; Ta 1.98 0.76 5.31; Ta -0.55 2.22 5.31; Ta 1.98 -2.17 5.30; Ta -5.63 -0.71 2.40; Cu -0.13 -0.05 -6.16; Ta -3.09 0.76 5.31; N -4.77 0.76 3.87; Ta -0.55 -3.63 5.30; Ta -3.09 -2.17 5.30; Cu 4.95 1.39 -4.08; Cu 6.25 0.64 -2.01; Cu 2.40 -0.04 -6.15; Cu 1.14 2.14 -6.15; N 5.34 0.75 3.87; Cu 1.14 -2.24 -6.15; Cu -1.39 2.15 -6.15; Cu -1.39 -2.24 -6.15; Cu -2.66 -0.04 -6.15; Cu -6.46 0.59 -2.02; N 0.29 0.75 6.76; Ta 4.50 -0.70 5.30; N 0.29 -2.17 6.76; N -2.24 -0.71 6.76; N 2.82 -0.71 6.75; N -2.24 2.21 6.75; Cu 3.68 2.15 -6.16; Cu 3.65 -2.23 -6.15; N 2.82 2.21 6.75; N 0.29 3.67 6.75; Ta -5.61 -0.70 5.30; Cu 4.93 -0.05 -6.13; Cu -5.19 -0.05 -6.14; Ta -0.55 -0.71 8.20; N -4.77 0.75 6.75; Cu 1.13 0.70 -8.21; Cu -0.12 -1.50 -8.21; Cu -1.39 0.70 -8.21; Ta 1.98 0.75 8.20; Ta -0.55 2.21 8.20; N 5.34 0.75 6.75; Cu 2.40 -1.48 -8.20; Cu -0.12 2.89 -8.20; Ta 1.98 -2.17 8.20; Cu -2.65 -1.48 -8.21; Ta -3.08 0.75 8.20; Ta -0.55 -3.63 8.20; Cu 3.67 0.70 -8.20; Cu 2.41 2.88 -8.20; Ta -3.08 -2.17 8.20; Cu 1.13 -3.68 -8.20; Cu -3.93 0.70 -8.20; Ta 4.50 -0.71 8.20; N 0.29 0.74 9.62; Cu 7.45 -0.06 -6.15; Cu 4.93 -1.50 -8.20; N 0.29 -2.17 9.62; N -2.24 -0.71 9.62; Ta -5.61 -0.71 8.19; N 2.82 -0.71 9.62; N -2.23 2.21 9.62; N 2.82 2.21 9.62; Cu 6.18 0.70 -8.20; N 0.29 3.67 9.62; Cu 1.13 -0.74 -10.27; Cu -0.15 1.49 -10.26; Cu -1.35 -0.74 -10.26; Cu 2.38 1.42 -10.26; Cu -0.16 -2.96 -10.26; Cu -2.68 1.42 -10.26; N -4.77 0.74 9.62; Cu 2.38 -2.89 -10.25; Cu 3.70 -0.75 -10.26; Cu 1.17 3.63 -10.26; Cu -3.92 -0.74 -10.26; N 5.34 0.74 9.62; Ta -0.57 -0.74 11.09; Ta 1.96 0.77 11.09; Ta -0.53 2.21 11.09; Cu 4.91 1.49 -10.25; Ta 2.00 -2.17 11.09; Ta -3.10 0.77 11.09; Ta -0.57 -3.61 11.09; Ta -3.06 -2.17 11.09; Ta 4.49 -0.74 11.09; Cu 6.19 -0.74 -10.26; Cu -0.04 0.16 -12.32; Ta -5.62 -0.74 11.09; Cu 0.96 -2.17 -12.32; Cu 2.48 -0.13 -12.32; Cu -2.58 -0.14 -12.32; Cu 1.13 2.21 -12.36; Cu -1.57 2.21 -12.32; Cu -1.40 -2.17 -12.36; Cu 3.49 2.21 -12.32; Cu -0.05 4.24 -12.32; Cu 3.66 -2.17 -12.36; Cu 5.01 0.16 -12.32; Cu -5.10 0.16 -12.32"}, "run_times": ["relaxations with the learned potential PET-MAD, which propose the guest's sites, 3 runs (108 to 147 atoms): 149 to 241 s each on 16 vCPUs (AMD EPYC, Intel Xeon).", "r²SCAN relaxation, 4 runs (108 to 109 atoms): 95 to 245 s each on 8 vCPUs (AMD EPYC).", "r²SCAN single point, with a search for lower electronic states, in the DFT code, 3 runs (108 to 147 atoms): 36 to 220 s each on one H200.", "r²SCAN single point, with a search for lower electronic states, in the DFT code (108 atoms): 2,333 s on 16 vCPUs (Intel Xeon).", "PBEsol stresses of the perfect crystal, for its lattice, in the DFT code (1 atoms): 4 s on 16 vCPUs (AMD EPYC).", "PBEsol single point, with a search for lower electronic states, in the DFT code, 5 runs (108 to 148 atoms): 22 to 99 s each on one H100.", "PBEsol single point, with a search for lower electronic states, in the DFT code, 2 runs (108 to 147 atoms): 22 to 85 s each on one H200.", "RPBE stresses of the perfect crystal, for its lattice, in the DFT code (1 atoms): 5 s on 16 vCPUs (AMD EPYC).", "RPBE single point, with a search for lower electronic states, in the DFT code, 6 runs (108 to 148 atoms): 25 to 97 s each on one H100.", "r²SCAN relaxation, in which at least one calculation stopped for want of memory, 11 runs: 507 to 3,753 s each on 8 vCPUs (AMD EPYC, Intel Xeon).", "r²SCAN relaxation, 9 runs (147 to 148 atoms): 336 to 1,906 s each on 16 vCPUs (AMD EPYC, Intel Xeon, Intel Xeon 6975P-C, Intel Xeon Platinum 8259CL).", "r²SCAN relaxation, 9 runs (147 to 148 atoms): 18 to 64 s each on one H100.", "r²SCAN single point, with a search for lower electronic states, in the DFT code, 10 runs (147 to 148 atoms): 66 to 230 s each on one H100.", "PBEsol single point, with a search for lower electronic states, in the DFT code (147 atoms): 542 s on 16 vCPUs (AMD EPYC).", "RPBE single point, with a search for lower electronic states, in the DFT code (147 atoms): 888 s on 16 vCPUs (AMD EPYC).", "r²SCAN single point, with a search for lower electronic states, in the DFT code, in which at least one calculation stopped for want of memory (147 atoms): 4,611 s on 16 vCPUs (AMD EPYC).", "RPBE single point, with a search for lower electronic states, in the DFT code (147 atoms): 85 s on one H200."]}